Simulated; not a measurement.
{"film": "amorphous Zr₂Al₂O₇", "guest": "Os", "method": "Plane-wave PAW DFT in our DFT code, at Γ, in fixed periodic cells with one added atom of the guest. Many starts were proposed by a learned potential, and r²SCAN found every structure here, with a cutoff of 330 eV, coarse grids and a held total spin. Energies are single points at those structures, with a free spin and the program's search for lower electronic states, in r²SCAN, r²SCAN+rVV10 and PBEsol at 570 eV, and in HSE06 and DD-PBE0 at 510 eV. (The cutoffs are smooth, and the program's warnings quote their upper ends, 10% higher.) Another method may prefer another site, spin or path than r²SCAN's. DD-PBE0 is PBE0 with 1/ε∞ of exact exchange, here 0.26. A full shell with a wide gap was tested for a magnetic state only in r²SCAN. There is no spin–orbit coupling, and no thermal or zero-point term. A cell's highest filled and lowest empty Kohn–Sham levels are given where they lie at the guest, shifted for its images, which can put them outside the gap.", "cells": "The film is modelled by 6 periodic cells, with no surface, which were chosen from 8 for a low energy and a wide gap. First the learned potential PET-MAD-S 1.6 quenched them from the melt at a median rate of about 60 K/ps, with springs to keep hot anions from pairing. r²SCAN, in an earlier build of our DFT code, then aged each by keeping whichever of over 100 local disturbances lowered it, and r²SCAN+rVV10 relaxed it to zero stress. This record uses 2 of them.", "check_against_measurements": "We found no measured energy of solution or charge level to check these against. Ten ions' bonds in silica, two silicate glasses and As₂Se₃ were a mean of 3.7% from those in X-ray absorption, and mostly too long, which missed our mark of 3%. The measured ions have compensating charges nearby, which these lack, and six are in a glass of another composition.", "known_errors": "Cells scatter by a median 0.14 eV, and in 10 trials another seed's first search moved the stablest energy by a mean of 0.15 eV (each about 6% of a typical one), and at worst by 0.65 eV. In cells four times as large, 9 energies at charge +1 moved by a mean of 0.02 eV (about 1%), 16 at +2 by 0.10 eV (2%), and 10 at higher charges by 0.25 eV (5%), and at worst by 0.53 eV. About a tenth of charged sites have a potential that is centred away from the guest, and can be further off. VASP's r²SCAN, at the same structures, differed from 21 energies of solution by a mean of 0.04 eV (1.5%). A search twice as hard found a site over 0.1 eV lower for 16 of 81 charges, and ended that much higher for 3. Real films have rarer and deeper sites, and other defects, than a few small cells do, and their density may differ.", "film_alone": {"atoms_in_a_cell": {"Al": 20, "O": 70, "Zr": 20}, "density_g_per_cm3": 4.74, "r²SCAN_permittivity_at_Γ_as_a_median_of_three_cells": {"static": 15.85, "optical": 3.91}, "gap_at_Γ_eV": {"r²SCAN": 4.27, "r²SCAN+rVV10": 4.26, "PBEsol": 3.74, "HSE06": 5.4, "DD-PBE0": 6.26}}, "definitions": "An energy of solution is that of moving one atom from its own crystal (hcp Os, relaxed in each semilocal method on a dense mesh), or from the vacuum, to the lowest site found in a cell. Any electrons go to or from the middle of that method's gap. A real contact sets another Fermi level, and each eV higher adds the charge × 1 eV, so a negative energy needn't mean that the metal dissolves. A charge is the whole cell's, and needn't be the guest's oxidation state. Its images are corrected by Kumagai and Oba's scheme. Charges from −1 to +4 were tried. A learned potential relaxed over 100 starts in a cell, in its voids and its bonds, and at each charge r²SCAN relaxed the lowest few and some others. In cell 1 r²SCAN also started from low sites found there for Ni, Nb and In. In cell 2 r²SCAN also started from low sites found there for Sb, Cd and Zn. The guest replaces no atom, so a slow reaction with the film could end lower. A charge has values only if r²SCAN leaves no loose electron, hole or spin in the film in at least half of the cells, though the film's own bonds may take up or give a pair of electrons. A level under 0 or over the gap lies in a band. Two of the film's atoms count as bonded up to 0.33 Å over their covalent radii's sum, unless both are Si, Ge, B or P and they share two or more N, O or C neighbours. A bond is listed as broken or made only if their distance also changes by over 0.5 Å, and a metal's contacts with metals, Si or Ge aren't listed.", "stablest_charge_at_mid-gap": {"r²SCAN": "+2", "r²SCAN+rVV10": "+2", "PBEsol": "+2", "HSE06": "+2", "DD-PBE0": "+2"}, "its_mean_energy_of_solution_eV": {"from_its_crystal": {"r²SCAN": 3.43, "r²SCAN+rVV10": 3.35, "PBEsol": 3.52}, "from_the_free_atom": {"r²SCAN": -4.66, "r²SCAN+rVV10": -5.22, "PBEsol": -5.94, "HSE06": -4.65, "DD-PBE0": -4.67}}, "references'_moments_μB": {"the_free_atom": 4.0}, "mean_charge_levels_over_the_valence_edge_eV": {"r²SCAN": {"+4/+2": 1.71, "+2/+1": 2.52, "+1/0": 2.78, "0/−1": 3.72}, "r²SCAN+rVV10": {"+4/+3": 1.69, "+3/+2": 1.69, "+2/+1": 2.52, "+1/0": 2.78, "0/−1": 3.69}, "PBEsol": {"+4/+2": 1.37, "+2/0": 2.19, "0/−1": 3.59}, "HSE06": {"+4/+2": 2.51, "+2/+1": 3.36, "+1/0": 3.47, "0/−1": 4.73}, "DD-PBE0": {"+4/+2": 2.96, "+2/+1": 3.82, "+1/0": 3.96, "0/−1": 5.18}}, "methods_agree_on": {"the_stablest_charge": true, "the_sign_from_its_crystal": true, "the_sign_from_the_free_atom": true}, "by_charge": {"−1": {"mean_from_its_crystal_eV": {"r²SCAN": 6.04, "r²SCAN+rVV10": 5.95, "PBEsol": 5.89}, "mean_from_the_free_atom_eV": {"r²SCAN": -2.04, "r²SCAN+rVV10": -2.61, "PBEsol": -3.57, "HSE06": -1.17, "DD-PBE0": -1.1}, "r²SCAN_lowest_sites": {"cell 1": {"from_its_crystal_eV": 6.14, "charge_correction_in_that_eV": 0.09, "film's_bonds_changed": {"broken": {"Al–O": 1, "Zr–O": 3}, "made": {"Al–O": 2, "Zr–O": 2}}, "neighbours_Å": "O 2.05, O 2.09, O 2.20, Zr 2.54, Al 2.54, O 2.60", "guest's_Bader_charge_e": -0.31, "cell's_moment_μB": 1.0, "guest's_Hirshfeld_moment_μB": 0.76, "highest_filled_level": {"over_the_film's_valence_edge_eV": 2.0, "share_on_the_guest": 0.53}, "lowest_empty_level": {"over_the_film's_valence_edge_eV": 3.57, "share_on_the_guest": 0.57}, "atoms_within_3.6_Å_of_the_guest_xyz": "O 0.27 1.82 -0.91; O -0.51 -1.96 -0.54; O 2.01 0.05 0.87; Zr -1.40 -0.22 2.10; Al -1.69 -0.87 -1.69; Al 1.20 -1.86 -1.31; O 0.39 -0.56 -2.51; Zr -1.83 1.93 -0.55; Al 1.46 -0.09 2.52; O 0.34 -1.42 2.71; O -1.79 2.08 1.48; O 0.29 1.11 3.14; O -2.68 0.65 -1.94; Zr 1.27 1.26 -2.95; O 1.94 -2.90 -0.03; O 2.99 -1.13 -1.39; O -3.32 -0.08 1.09; O 2.45 2.57 0.29"}, "cell 2": {"from_its_crystal_eV": 5.94, "charge_correction_in_that_eV": 0.1, "film's_bonds_changed": {"broken": {"Al–O": 2, "Zr–O": 6}, "made": {"Al–O": 4, "Zr–O": 5}}, "neighbours_Å": "O 1.99, O 2.10, O 2.24, O 2.26, Zr 2.56", "guest's_Bader_charge_e": -0.04, "cell's_moment_μB": 1.0, "guest's_Hirshfeld_moment_μB": 0.72, "highest_filled_level": {"over_the_film's_valence_edge_eV": 1.86, "share_on_the_guest": 0.49}, "lowest_empty_level": {"over_the_film's_valence_edge_eV": 3.42, "share_on_the_guest": 0.54}, "atoms_within_3.6_Å_of_the_guest_xyz": "O 0.96 -1.25 1.21; O -0.25 1.87 -0.92; O -1.43 -0.34 -1.70; O 1.41 -0.17 -1.76; Zr -1.11 2.11 0.92; Zr -1.05 -1.59 1.93; Zr 1.47 0.60 2.33; O 2.75 0.71 0.56; Zr -1.35 -2.40 -1.14; Zr -0.02 0.70 -2.90; Al 2.90 -0.36 -0.83; Al 1.57 -2.86 0.63; O -2.52 -2.12 0.66; O -0.22 -3.34 0.62; O -2.88 1.81 -0.36; O 0.41 -2.88 -1.85; O 1.52 2.64 1.62; Al -2.93 0.69 -1.72; O -0.53 1.89 2.94"}}}, "0": {"mean_from_its_crystal_eV": {"r²SCAN": 4.45, "r²SCAN+rVV10": 4.39, "PBEsol": 4.16}, "mean_from_the_free_atom_eV": {"r²SCAN": -3.63, "r²SCAN+rVV10": -4.17, "PBEsol": -5.3, "HSE06": -3.21, "DD-PBE0": -3.15}, "r²SCAN_lowest_sites": {"cell 1": {"from_its_crystal_eV": 4.62, "film's_bonds_changed": {"broken": {"Al–O": 1, "Zr–O": 3}, "made": {"Al–O": 2, "Zr–O": 2}}, "neighbours_Å": "O 2.06, O 2.06, O 2.08, O 2.11, Zr 2.62", "guest's_Bader_charge_e": 0.23, "cell's_moment_μB": 0, "highest_filled_level": {"over_the_film's_valence_edge_eV": 1.86, "share_on_the_guest": 0.55}, "atoms_within_3.6_Å_of_the_guest_xyz": "O -0.85 -1.50 1.12; O 1.66 -0.86 0.86; O -1.62 0.84 -0.99; O 1.04 1.47 -1.09; Zr 2.27 -0.30 -1.26; Zr 0.74 2.52 0.74; Zr -0.32 0.79 -2.65; Zr 0.65 -2.73 0.26; Al -2.57 -0.75 -0.88; Al 1.48 -0.16 2.47; O -1.44 -1.21 -2.28; O 0.95 1.49 2.51; Al -2.21 2.23 -0.10; O 2.04 -2.26 -1.28; O -2.02 2.08 1.60; Al -1.36 -1.56 2.83; O -0.92 3.37 -0.39; O 1.65 -0.05 -3.15; O -3.53 0.24 0.38"}, "cell 2": {"from_its_crystal_eV": 4.29, "film's_bonds_changed": {"broken": {"Al–O": 1, "Zr–O": 1}}, "neighbours_Å": "O 2.06, O 2.08, O 2.08, O 2.14, Zr 2.63, O 2.68, Zr 2.71, Zr 2.71", "guest's_Bader_charge_e": 0.3, "cell's_moment_μB": 0, "highest_filled_level": {"over_the_film's_valence_edge_eV": 2.32, "share_on_the_guest": 0.62}, "atoms_within_3.6_Å_of_the_guest_xyz": "O 1.07 -0.37 1.72; O 1.67 -0.67 -1.03; O -1.71 0.10 1.18; O -0.87 0.22 -1.94; Zr 1.31 1.66 1.57; Al 0.78 -0.30 -2.51; O 0.29 -2.62 0.51; Zr -1.76 -2.00 0.50; Zr -1.00 2.24 -1.15; Al 1.85 -2.05 -0.01; O 0.47 3.06 0.13; O -1.56 -2.31 -1.66; O -0.32 2.00 2.72; O -3.28 -0.79 -0.79; Al -2.40 -0.80 -2.38; Al -3.45 0.50 0.55; Al -1.91 0.98 2.85; O -3.04 1.82 -0.55"}}}, "+1": {"mean_from_its_crystal_eV": {"r²SCAN": 3.81, "r²SCAN+rVV10": 3.74, "PBEsol": 3.88}, "mean_from_the_free_atom_eV": {"r²SCAN": -4.27, "r²SCAN+rVV10": -4.82, "PBEsol": -5.58, "HSE06": -3.98, "DD-PBE0": -3.98}, "r²SCAN_lowest_sites": {"cell 1": {"from_its_crystal_eV": 4.25, "charge_correction_in_that_eV": 0.08, "film's_bonds_changed": {"broken": {"Al–O": 1, "Zr–O": 1}, "made": {"Al–O": 1, "Zr–O": 1}}, "neighbours_Å": "O 2.03, O 2.06, O 2.06, O 2.08, Zr 2.58", "guest's_Bader_charge_e": 0.72, "cell's_moment_μB": 1.0, "guest's_Hirshfeld_moment_μB": 0.85, "highest_filled_level": {"over_the_film's_valence_edge_eV": 1.49, "share_on_the_guest": 0.56}, "lowest_empty_level": {"over_the_film's_valence_edge_eV": 2.87, "share_on_the_guest": 0.69}, "atoms_within_3.6_Å_of_the_guest_xyz": "O -1.72 0.95 0.51; O 0.12 -0.52 1.99; O 0.25 0.62 -1.95; O 1.65 -1.24 -0.27; Zr -1.84 0.89 -1.57; Al 1.38 -1.71 1.43; O 0.39 2.64 0.88; O 2.45 1.26 -0.58; Zr -1.60 -1.89 1.54; Zr 0.90 2.54 -1.26; Al 1.04 1.94 2.33; O 0.28 -3.02 1.42; O -1.21 2.86 -1.26; O -0.65 -3.15 -1.34; O 0.33 -1.70 -3.08; O -3.21 -1.48 0.19"}, "cell 2": {"from_its_crystal_eV": 3.38, "charge_correction_in_that_eV": -0.03, "film's_bonds_changed": {"broken": {"Al–O": 9, "Zr–O": 12}, "made": {"Al–O": 14, "Zr–O": 10}}, "neighbours_Å": "O 1.95, O 2.02, O 2.04, O 2.12", "guest's_Bader_charge_e": 0.79, "cell's_moment_μB": 1.0, "guest's_Hirshfeld_moment_μB": 0.83, "highest_filled_level": {"over_the_film's_valence_edge_eV": 2.06, "share_on_the_guest": 0.66}, "lowest_empty_level": {"over_the_film's_valence_edge_eV": 3.3, "share_on_the_guest": 0.62}, "atoms_within_3.6_Å_of_the_guest_xyz": "O 1.06 1.53 -0.58; O -1.00 -1.66 0.56; O 0.04 0.98 1.79; O 0.39 -0.56 -2.01; Zr -1.20 -0.46 2.30; Zr 1.57 -2.17 -1.12; Al 1.89 0.81 -2.17; O 1.79 -2.35 1.02; Al 0.10 2.68 1.65; O -2.56 1.69 -1.01; Zr -0.59 2.73 -1.62; O 2.91 -0.58 -1.53; O -0.80 3.28 0.32"}}}, "+2": {"mean_from_its_crystal_eV": {"r²SCAN": 3.43, "r²SCAN+rVV10": 3.35, "PBEsol": 3.52}, "mean_from_the_free_atom_eV": {"r²SCAN": -4.66, "r²SCAN+rVV10": -5.22, "PBEsol": -5.94, "HSE06": -4.65, "DD-PBE0": -4.67}, "r²SCAN_lowest_sites": {"cell 1": {"from_its_crystal_eV": 3.9, "charge_correction_in_that_eV": 0.34, "film's_bonds_changed": {"broken": {"Zr–O": 2}, "made": {"Al–O": 1, "Zr–O": 3}}, "neighbours_Å": "O 2.03, O 2.07, O 2.09, O 2.11, O 2.11, O 2.20, Zr 2.66", "guest's_Bader_charge_e": 1.09, "cell's_moment_μB": 0, "highest_filled_level": {"over_the_film's_valence_edge_eV": 1.37, "share_on_the_guest": 0.59}, "atoms_within_3.6_Å_of_the_guest_xyz": "O 0.13 0.89 -1.82; O 1.59 -1.24 -0.46; O -1.50 1.44 0.16; O -0.06 -0.30 2.09; O 1.04 1.76 0.53; O -0.66 -1.46 -1.51; Zr 2.26 0.87 -1.11; Al -2.77 -0.08 0.01; Al -1.13 -0.08 -2.79; Zr -1.19 1.63 2.26; Zr -0.28 2.87 -1.09; O -2.53 -0.10 1.86; Zr -1.48 -1.95 2.00; Al 1.34 -0.98 2.89; O -2.85 0.03 -1.83; O -2.76 -1.99 0.25; Zr 1.33 -2.12 -2.37"}, "cell 2": {"from_its_crystal_eV": 2.96, "charge_correction_in_that_eV": 0.13, "film's_bonds_changed": {"broken": {"Al–O": 9, "Zr–O": 11}, "made": {"Al–O": 14, "Zr–O": 12}}, "neighbours_Å": "O 1.93, O 1.94, O 2.03, O 2.05", "guest's_Bader_charge_e": 1.16, "cell's_moment_μB": 2.0, "guest's_Hirshfeld_moment_μB": 1.52, "highest_filled_level": {"over_the_film's_valence_edge_eV": 1.69, "share_on_the_guest": 0.71}, "lowest_empty_level": {"over_the_film's_valence_edge_eV": 2.87, "share_on_the_guest": 0.56}, "atoms_within_3.6_Å_of_the_guest_xyz": "O 1.01 1.57 -0.50; O -1.05 -1.33 0.94; O 0.46 -0.49 -1.92; O -0.21 1.01 1.77; Zr 1.66 -2.09 -0.99; Al 1.94 0.91 -2.05; Zr -1.25 -0.28 2.83; O 1.83 -2.24 1.15; O -2.53 1.86 -0.83; Al 0.03 2.73 1.77; O 2.97 -0.48 -1.40; Zr -0.54 2.95 -1.53; O -0.76 3.44 0.42"}}}, "+3": {"mean_from_its_crystal_eV": {"r²SCAN": 3.86, "r²SCAN+rVV10": 3.78, "PBEsol": 4.05}, "mean_from_the_free_atom_eV": {"r²SCAN": -4.22, "r²SCAN+rVV10": -4.78, "PBEsol": -5.42, "HSE06": -4.42, "DD-PBE0": -4.47}, "r²SCAN_lowest_sites": {"cell 1": {"from_its_crystal_eV": 4.43, "charge_correction_in_that_eV": 0.82, "film's_bonds_changed": {"broken": {"Zr–O": 2}, "made": {"Al–O": 1, "Zr–O": 3}}, "neighbours_Å": "O 1.98, O 1.99, O 2.04, O 2.06, O 2.11, O 2.13, Zr 2.70", "guest's_Bader_charge_e": 1.49, "cell's_moment_μB": 1.0, "guest's_Hirshfeld_moment_μB": 0.71, "highest_filled_level": {"over_the_film's_valence_edge_eV": 0.8, "share_on_the_guest": 0.63}, "lowest_empty_level": {"over_the_film's_valence_edge_eV": 1.79, "share_on_the_guest": 0.59}, "atoms_within_3.6_Å_of_the_guest_xyz": "O 0.08 0.93 -1.75; O 1.51 -1.23 -0.39; O -0.11 -0.30 2.02; O -1.49 1.39 0.27; O 1.04 1.75 0.54; O -0.71 -1.42 -1.43; Zr 2.26 0.98 -1.11; Al -2.83 -0.05 0.09; Al -1.20 -0.05 -2.73; Zr -0.32 2.94 -1.03; Zr -1.30 1.70 2.38; O -2.60 -0.06 1.96; Zr -1.59 -1.94 2.10; Al 1.26 -0.94 2.94; Zr 1.28 -2.11 -2.33; O -2.91 0.06 -1.75; O -2.79 -1.93 0.31"}, "cell 2": {"from_its_crystal_eV": 3.3, "charge_correction_in_that_eV": 0.53, "film's_bonds_changed": {"broken": {"Al–O": 9, "Zr–O": 11}, "made": {"Al–O": 14, "Zr–O": 12}}, "neighbours_Å": "O 1.91, O 1.92, O 1.97, O 1.99", "guest's_Bader_charge_e": 1.59, "cell's_moment_μB": 3.0, "guest's_Hirshfeld_moment_μB": 2.21, "highest_filled_level": {"over_the_film's_valence_edge_eV": 0.3, "share_on_the_guest": 0.61}, "lowest_empty_level": {"over_the_film's_valence_edge_eV": 1.92, "share_on_the_guest": 0.7}, "atoms_within_3.6_Å_of_the_guest_xyz": "O -0.98 -1.36 0.90; O 1.06 1.50 -0.55; O 0.36 -0.65 -1.82; O -0.18 0.97 1.73; Zr 1.77 -2.19 -1.05; Al 2.04 0.92 -2.08; O -2.41 1.72 -0.85; Zr -1.21 -0.30 2.88; O 1.89 -2.26 1.08; Al 0.09 2.71 1.74; O 2.98 -0.51 -1.43; Zr -0.48 2.93 -1.58; O -0.70 3.40 0.38"}}}, "+4": {"mean_from_its_crystal_eV": {"r²SCAN": 4.28, "r²SCAN+rVV10": 4.22, "PBEsol": 4.51}, "mean_from_the_free_atom_eV": {"r²SCAN": -3.8, "r²SCAN+rVV10": -4.34, "PBEsol": -4.95, "HSE06": -4.27, "DD-PBE0": -4.33}, "r²SCAN_lowest_sites": {"cell 1": {"from_its_crystal_eV": 5.07, "charge_correction_in_that_eV": 1.35, "film's_bonds_changed": {"broken": {"Al–O": 9, "Zr–O": 9}, "made": {"Al–O": 11, "Zr–O": 5}}, "neighbours_Å": "O 1.96, O 2.00, O 2.03, O 2.05, O 2.05, O 2.09", "guest's_Bader_charge_e": 2.05, "cell's_moment_μB": 2.0, "guest's_Hirshfeld_moment_μB": 1.47, "highest_filled_level": {"over_the_film's_valence_edge_eV": 0.47, "share_on_the_guest": 0.64}, "lowest_empty_level": {"over_the_film's_valence_edge_eV": 1.56, "share_on_the_guest": 0.67}, "atoms_within_3.6_Å_of_the_guest_xyz": "O -0.14 -1.27 -1.48; O 1.01 -1.22 1.23; O 1.93 0.47 -0.42; O -1.03 1.12 -1.37; O -1.96 -0.22 0.56; O 0.43 1.46 1.44; Al 2.67 -0.74 0.71; Al -2.69 0.58 -0.89; O 1.68 0.30 -2.94; Zr 0.23 2.59 -2.22; Zr -0.38 -0.39 -3.39; Al 0.32 -3.08 -1.57; Zr 2.42 2.41 0.67; Al 0.32 1.15 3.27"}, "cell 2": {"from_its_crystal_eV": 3.49, "charge_correction_in_that_eV": 1.01, "film's_bonds_changed": {"broken": {"Al–O": 10, "Zr–O": 9}, "made": {"Al–O": 11, "Zr–O": 11}}, "neighbours_Å": "O 1.83, O 1.98, O 2.00, O 2.02, O 2.12", "guest's_Bader_charge_e": 1.95, "cell's_moment_μB": 2.0, "guest's_Hirshfeld_moment_μB": 1.33, "highest_filled_level": {"over_the_film's_valence_edge_eV": 0.57, "share_on_the_guest": 0.58}, "lowest_empty_level": {"over_the_film's_valence_edge_eV": 1.97, "share_on_the_guest": 0.5}, "atoms_within_3.6_Å_of_the_guest_xyz": "O -0.83 -1.55 0.51; O 1.21 1.47 -0.53; O -1.65 0.91 -0.66; O -0.18 0.92 1.79; O 0.61 -0.58 -1.95; O 1.97 -2.03 0.93; Al 2.13 0.84 -2.13; Al 0.23 2.63 1.69; Zr 1.97 -2.15 -1.18; Al -3.10 0.99 0.47; Zr -0.21 2.94 -1.61; Zr -1.08 -0.20 3.29; O -0.52 3.42 0.34; O 3.21 -0.51 -1.48; O -2.95 0.13 2.04"}}}}, "doubts": ["Some of these results are doubtful; see the notes after them."], "notes_on_the_results": {"doubts": ["At charge −1 in cell 2, a site that was lower only by the film's own settling was passed over.", "At charge 0 in cell 2, a site that was lower only by the film's own settling was passed over.", "At charge +1 in cell 2, the film ends 0.27 eV lower in r²SCAN once the guest is taken out again, and that gain isn't counted.", "At charge +2 in cell 1, the program questions the state or energy in DD-PBE0 (unconfirmed_nonmagnetic_state).", "At charge +2 in cell 2, the film ends 0.27 eV lower in r²SCAN once the guest is taken out again, and that gain isn't counted.", "At charge +3 in cell 2, the film ends 0.27 eV lower in r²SCAN once the guest is taken out again, and that gain isn't counted."]}, "run_times": ["the guest's starting places, by geometry alone, 2 runs: 7 to 8 s each on 4 vCPUs (AMD EPYC 9755).", "relaxations with a learned potential, and not DFT, 24 runs (111 atoms): 4 to 20 s each on one shared H100.", "relaxations at each charge, in r²SCAN at the searches' cutoff, in our DFT code, 2 runs (111 atoms): 298 to 302 s each on one H100.", "relaxations at each charge, in r²SCAN at the searches' cutoff, in our DFT code, 13 runs (111 atoms): 547 to 5,412 s each on 4 vCPUs (AMD EPYC 9755).", "relaxations of the film with the guest taken out, in r²SCAN at the searches' cutoff, in our DFT code, 8 runs (110 atoms): 102 to 961 s each on 4 vCPUs (AMD EPYC 9755).", "single points in r²SCAN, with the search for lower states, in our DFT code, 8 runs (110 atoms): 86 to 533 s each on 8 vCPUs (AMD EPYC 9755).", "single points in r²SCAN, then r²SCAN+rVV10, then PBEsol, with the search for lower states, in our DFT code, 14 runs (110 to 111 atoms): 90 to 592 s each on 8 vCPUs (AMD EPYC, AMD EPYC 9755).", "single points in HSE06, then DD-PBE0, with the search for lower states, in our DFT code, 2 runs (110 atoms): 14 to 20 s each on one H200.", "single points in HSE06, then DD-PBE0, with the search for lower states, in our DFT code, 12 runs (111 atoms): 26 to 49 s each on one H100.", "the free atom in r²SCAN, in our DFT code (1 atoms): 30 s on 8 vCPUs (AMD EPYC).", "the free atom in r²SCAN+rVV10, in our DFT code (1 atoms): 38 s on 8 vCPUs (AMD EPYC).", "the free atom in PBEsol, in our DFT code (1 atoms): 22 s on 8 vCPUs (AMD EPYC).", "the free atom in HSE06, in our DFT code (1 atoms): 49 s on 8 vCPUs (AMD EPYC).", "the free atom in DD-PBE0, in our DFT code (1 atoms): 90 s on 8 vCPUs (AMD EPYC 9755).", "the guest's own crystal, relaxed in r²SCAN, in our DFT code (2 atoms): 19 s on 8 vCPUs (AMD EPYC).", "the guest's own crystal, relaxed in r²SCAN+rVV10, in our DFT code (2 atoms): 22 s on 8 vCPUs (AMD EPYC).", "the guest's own crystal, relaxed in PBEsol, in our DFT code (2 atoms): 13 s on 8 vCPUs (AMD EPYC)."]}